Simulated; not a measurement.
{"formula": "IrTe2Br", "space_group": "R3m", "property": "band gap", "method": {"name": "HSE06, without phonons or spin–orbit coupling, but for the values that name the coupling", "program": "dft", "known_error": "In our tests on nine compounds of Pd, Pt or Ir without moments, none an oxide, fluoride or chloride, HSE06 missed the measured gap by 0.3 eV on average, either way."}, "notes": ["In our tests on eight semiconductors of Ru or Ir, HSE06's gaps were 0.3 eV wider than measured on average, and r²SCAN's were the nearer in six.", "The change that spin–orbit coupling makes to the gap is from HSE06 made self-consistent with it.", "Coordinates of k are in the reciprocal axes of the conventional cell."], "values": {"band_gap_eV": 0.9, "gap_type": "indirect", "valence_top_at": "Γ", "conduction_bottom_at": "zone-boundary point k = (0.5, 0, 0.5)", "least_direct_gap_eV": 1.83, "least_direct_gap_at": "zone-boundary point k = (0, 0, 1.5)", "band_gap_with_spin_orbit_eV": 0.5, "least_direct_gap_with_spin_orbit_eV": 1.42}, "structure": {"cell": {"a": 4.047, "c": 25.464}, "sites": [["Ir", "3a", 0, 0, 0], ["Te", "3a", 0, 0, 0.3767], ["Te", "3a", 0, 0, 0.611], ["Br", "3a", 0, 0, 0.4771]], "relaxed_in": "r²SCAN+rVV10", "starting_structure": "a calculated one from the Alexandria database"}, "ground_state": {"method": "r²SCAN+rVV10", "program": "dft", "energy_above_hull_meV_per_atom": 81, "band_gap_eV": 0.49, "band_gap_with_spin_orbit_eV": 0.12, "magnetic_order": "none"}, "run_times": {"this_property": ["HSE06 single point with band energies, 2 runs (4 atoms): 10 s (32 k-points, bands at 1 k-point) and 32 s (196 k-points, bands at 4 k-points) on 16 vCPUs (Intel Xeon).", "HSE06 single point (4 atoms, 196 k-points): 18 s on 16 vCPUs (Intel Xeon).", "HSE06+SOC single point with band energies (4 atoms, 32 k-points, bands at 1 k-point): 52 s on 16 vCPUs (Intel Xeon).", "Together these used 30 vCPU-minutes."]}}